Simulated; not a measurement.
{"formula": "MgZr2F10", "space_group": "C2/c", "property": "band gap under pressure", "method": {"name": "r²SCAN, from cells of slightly less and more volume with the shape and atoms relaxed, at 0 K", "program": "dft", "known_error": "In our tests of r²SCAN on nine mostly stiff crystals without moments, the gap's dE/d ln V was on average 1.0 eV from the measured one and its dE/dP 7 meV per GPa, though a soft crystal's error per GPa can be many times that."}, "notes": ["The remaining notes are on the crystal's structure and ground state.", "The gap of a halide in r²SCAN is typically 25 to 35% too narrow, by our tests."], "caution": "Some of these results are doubtful; see the notes after them.", "values": {"gap_slope_with_pressure_meV_per_GPa": 15.2, "gap_slope_with_log_volume_eV": -0.87, "least_direct_gap_slope_with_log_volume_eV": -0.83, "hydrostatic_bulk_modulus_GPa": 57.6}, "structure": {"cell": {"a": 5.231, "b": 15.962, "c": 8.64, "beta": 107.22}, "sites": [["Mg", "4e", 0, 0.0581, 0.25], ["Zr", "8f", 0.1744, 0.353, 0.0574], ["F", "4e", 0, 0.3384, 0.25], ["F", "4e", 0, 0.8162, 0.25], ["F", "8f", 0.0898, 0.2237, 0.0562], ["F", "8f", 0.1707, 0.0727, 0.0814], ["F", "8f", 0.1826, 0.3712, 0.6022], ["F", "8f", 0.2394, 0.4637, 0.1743]], "relaxed_in": "r²SCAN", "starting_structure": "a guess, made by putting other elements into another crystal's structure, and relaxing or resizing it with learned potentials"}, "ground_state": {"method": "r²SCAN", "program": "dft", "energy_above_hull_meV_per_atom": 43, "band_gap_eV": 6.68, "magnetic_order": "none"}, "notes_on_the_results": {"notes": ["With 2% less and more volume (steps of 0.02 in ln V), and the shape and atoms relaxed, the pressure changes by +1.21 and −1.10 GPa, which is a bulk modulus of 57.6 GPa. Each 1% of volume changes a by 0.38%, b by 0.38% and c by 0.20%, and the angles too.", "The r²SCAN gap changes by +18 meV when squeezed and by −17 meV when stretched, so dE/d ln V is −0.87 eV and dE/dP is 15.2 meV per GPa.", "The least direct gap changes by +18 meV when squeezed and by −15 meV when stretched, so its dE/d ln V is −0.83 eV and its dE/dP is 14.4 meV per GPa.", "Its elastic constants didn't settle whether the structure is mechanically stable, and these results are for it with its symmetry kept.", "A slope of under 1 eV in the volume is within the method's error, so even its sign is unsure."]}, "run_times": {"this_property": ["r²SCAN relaxation in a fixed cell, 7 runs (26 atoms, 160 k-points): from 31 s (2 steps) to 76 s (4 steps) on 16 vCPUs (Intel Xeon), summing to 6.6 min.", "r²SCAN single point with band energies, 3 runs (26 atoms, 24 k-points, bands at 44 k-points): 11 to 15 s each on 16 vCPUs (Intel Xeon), summing to 41 s.", "Together these used 1.9 vCPU-hours."]}}